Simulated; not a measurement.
{"formula": "RbLiU2S5", "space_group": "I4/mcm", "property": "band gap", "method": {"name": "HSE06, without phonons or spin–orbit coupling", "program": "dft", "known_error": "We have no test on such magnets, and in our tests on four magnetic dioxides of actinides HSE06 missed the measured gap by 0.3 eV on average."}, "notes": ["Whether the gap is direct is judged in the zone of the magnetic cell, which is twice as large as the crystal's primitive cell and folds its bands.", "Spin–orbit coupling, which is left out, splits a partly filled f shell, and may change this gap markedly.", "The remaining notes are on the crystal's structure and ground state.", "A partly filled 5f shell has several states in r²SCAN, and a calculation can end in one that is up to 0.1 eV per atom above the lowest, with another gap and another ranking of the magnetic orders.", "The ground state's moments on uranium are the spins alone, without the orbital moments that spin–orbit coupling brings. The real moments on uranium, and their order, may be quite different, or they may vanish.", "r²SCAN puts the filled 5f levels of uranium too high and the empty ones too low, so the real gap may be much wider than r²SCAN's.", "r²SCAN can choose the wrong magnetic order, or give one to a crystal that really has none."], "caution": "The crystal's structure or ground state is in some doubt; see the notes after the results.", "structure": {"cell": {"a": 7.691, "c": 14.122}, "sites": [["Rb", "4a", 0, 0, 0.25], ["Li", "4b", 0, 0.5, 0.25], ["U", "8h", 0.1644, 0.6644, 0], ["S", "4c", 0, 0, 0], ["S", "16l", 0.1429, 0.6429, 0.3794]], "relaxed_in": "r²SCAN", "starting_structure": "a calculated one from the Alexandria database"}, "values": {"band_gap_eV": 1.88, "gap_type": "direct", "least_direct_gap_eV": 1.88, "band_gap_with_spin_orbit_eV": null}, "ground_state": {"method": "r²SCAN", "program": "dft", "energy_above_hull_meV_per_atom": 8, "band_gap_eV": 0.66, "band_gap_with_spin_orbit_eV": 0.55, "magnetic_order": "antiferromagnetic"}, "notes_on_the_results": {"notes": ["HSE06 with spin–orbit coupling isn't set up here for magnets. The change that the coupling makes in r²SCAN would leave a gap of 1.77 eV, but what it does to this partly filled shell there needn't hold in HSE06.", "The remaining notes are on the crystal's structure and ground state.", "The ground state's band edges weren't searched for again with spin–orbit coupling, so its gap with that may be too wide."]}, "run_times": {"this_property": ["HSE06 single point with band energies, 2 runs (36 atoms, 8 k-points, bands at 3 k-points, spin-polarised): 8.4 to 15 min each on 32 vCPUs.", "PBEsol+U single point, 2 runs (36 atoms, 3 k-points, spin-polarised): 56 to 94 s each on 4 vCPUs (Intel Xeon).", "PBEsol+U search for the lowest filling of the orbitals (36 atoms, 3 k-points, spin-polarised, light settings): 15 min on 4 vCPUs (Intel Xeon).", "Together these used 13 vCPU-hours."]}}